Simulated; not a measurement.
{"formula": "Zn2InGa5", "space_group": "Immm", "property": "electric field gradients and quadrupole couplings", "method": {"name": "r²SCAN", "program": "dft", "known_error": "In our tests on 74 crystals, 83 quadrupole couplings of various elements lay typically 10% from the measured ones, and within 25% four times in five, though small ones can be far off."}, "notes": ["The gradients are for atoms at rest. Vzz is the tensor's principal value of largest size. A coupling is the size of eQVzz/h, for the isotope's tabulated quadrupole moment Q (Stone, IAEA, INDC(NDS)-0833, 2021). A site's number counts its element's sites in the structure's order.", "Spin–orbit coupling is left out, which can move the gradients at and beside In. In our tests it moved some heavy elements' by next to nothing, and Bi's in Bi₂Se₃ by over half."], "caution": "Some of these results are doubtful; see the notes after them.", "structure": {"cell": {"a": 3.94, "b": 7.558, "c": 9.947}, "sites": [["Zn", "4i", 0, 0, 0.2325], ["In", "2b", 0, 0.5, 0.5], ["Ga", "2c", 0.5, 0.5, 0], ["Ga", "8l", 0, 0.3097, 0.1371]], "relaxed_in": "r²SCAN", "starting_structure": "a calculated one from the Alexandria database"}, "values": {"sites": {"Zn": {"Vzz_1e21_V_per_m2": -2.8, "asymmetry": 0.57, "isotope": "67Zn", "quadrupole_coupling_size_MHz": 8.27, "highest_NQR_line_MHz": 2.35}, "In": {"Vzz_1e21_V_per_m2": 4.83, "asymmetry": 0.18, "isotope": "115In", "quadrupole_coupling_size_MHz": 90.1, "highest_NQR_line_MHz": 15.0}, "Ga1": {"Vzz_1e21_V_per_m2": 1.58, "asymmetry": 0.82, "Vzz_axis": "along b", "isotope": "69Ga", "quadrupole_coupling_size_MHz": 6.52, "highest_NQR_line_MHz": 3.61}, "Ga2": {"Vzz_1e21_V_per_m2": -3.64, "asymmetry": 0.57, "Vzz_axis": "towards a neighbouring Zn", "isotope": "69Ga", "quadrupole_coupling_size_MHz": 15.0, "highest_NQR_line_MHz": 7.92}}}, "ground_state": {"method": "r²SCAN", "program": "dft", "energy_above_hull_meV_per_atom": 83, "magnetic_order": "none"}, "notes_on_the_results": {"notes": ["By Löwdin's projections, Ga1's p orbital along the axis of Vzz holds 0.67 electrons, and the two across it 0.74 each on average; Ga2's p orbital along the axis of Vzz holds 0.78 electrons, and the two across it 0.70 each on average. These counts move charge from anions to cations, so they compare only between sites with like neighbours, and to about 0.03 electron. In our tests an imbalance of under 0.2 electron followed the gradient poorly.", "At Zn and In, a coarser mesh of k-points may change the gradient by up to a quarter, or by 0.04 × 10²¹ V/m² where it is small.", "Where the asymmetry is near 1, Vzz's sign and axis say little."]}, "run_times": {"this_property": ["r²SCAN single point with electric field gradients, 2 runs (8 atoms): 12 s (1,536 k-points) and 28 s (3,645 k-points) on 16 vCPUs (AMD EPYC).", "r²SCAN single point (8 atoms, 576 k-points): 29 s on 4 vCPUs (AMD EPYC).", "Together these used 13 vCPU-minutes."]}}